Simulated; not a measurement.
{"formula": "Mg2HgZnS4", "space_group": "I-42m", "property": "point defect", "of": {"defect": "interstitial H"}, "method": {"name": "HSE06 supercell at one k-point, with the atoms held where r²SCAN left them after a search in PBEsol, and corrected for its size", "program": "VASP 6.6.1, with our DFT code for the band gap and the permittivities, and pydefect 0.10.1 for the correction"}, "notes": ["Charges from +1 to −1 were calculated, in a supercell of 48 atoms whose images lie 10.6 Å apart. There, at one mean-value k-point, away from Γ, VASP relaxed ten defect structures with PBEsol, and then, with r²SCAN, the best at each charge that the defect held. A relaxation stops, often at its first step in the second functional, once it is predicted to gain under 4 meV more in the first or 8 meV in the second, and that gain is counted. One that runs out of steps may have up to 50 meV left. The size correction (after Kumagai and Oba) uses a static permittivity of 9.2 to 9.3 by axis.", "VASP then ran HSE06 on four of the defect's structures and on the perfect cell, with the atoms held. Those are the states that were stable in r²SCAN or might become so, and the hybrid hasn't tested any other charge. The valence-band top is the perfect cell's highest level, moved by r²SCAN's step from its k-point to the true top, and the gap of 2.8 eV is HSE06's by our DFT code. These values leave out spin–orbit coupling, which hardly changes the ground state's gap.", "Only its likeliest places were calculated, so a lower one may have been missed. Only the nearest neighbours are listed, so longer bonds may be left out.", "The remaining notes are on the crystal's structure and ground state.", "The gap in r²SCAN is typically 20 to 30% too narrow, by our tests."], "caution": "Some of these results are doubtful; see the notes after them.", "values": {"host_band_gap_eV": 2.79, "stable_charges": null, "transition_levels": [{"charges": "+1/-1", "above_valence_band_eV": null, "below_conduction_band_eV": null}]}, "structure": {"cell": {"a": 5.691, "c": 11.155}, "sites": [["Mg", "4d", 0, 0.5, 0.25], ["Hg", "2a", 0, 0, 0], ["Zn", "2b", 0, 0, 0.5], ["S", "8i", 0.2326, 0.2326, 0.374]], "relaxed_in": "r²SCAN", "starting_structure": "a calculated one from the Alexandria database"}, "ground_state": {"method": "r²SCAN", "program": "our DFT code", "energy_above_hull_meV_per_atom": 29, "magnetic_order": "none"}, "notes_on_the_results": {"notes": ["As the Fermi level rises through the gap, the defect's charge seems to go from +1 to −1. (+1/−1) isn't settled: at a charge of 0, the study in r²SCAN, with self-interaction taken out, traps its electron, and the hybrid binds it less than that study does, and by under 0.6 eV if at all, on a structure from that study. Whatever that state's energy, the charges +1 and −1 cross 2.44 eV above the valence-band top and 0.35 eV below the conduction-band bottom, so the donor level is at least that deep. The charge of −1 may not be stable at all, since the state at a charge of 0 may lie lower.", "Counting from the valence-band top, the study from r²SCAN's energies, in the same gap, has (+1/0) at 2.24 eV; (0/−1) unsettled at 2.47 eV. That study's energy at a charge of 0 isn't plain r²SCAN's, whose self-interaction tends to spread a carrier. The trapped electron's energy is taken from its orbital, as calculated in the same structure without that carrier. Not all of that study's levels are settled.", "At a charge of +1, it has 1 S at 1.37 Å, and one Hg atom has moved 0.8 Å away from it. At a charge of −1, it has 1 Hg at 2.00 Å and 2 Mg at 2.03 Å.", "With self-interaction taken out, the study in r²SCAN traps an electron 0.55 eV from the conduction-band bottom, at a charge of 0. Methods can differ by half an eV or more on such a carrier, even on one structure.", "These further numbers aren't settled. A state at a charge of 0 isn't counted, since a carrier is bound less than in r²SCAN with its self-interaction taken out. If it is counted, then by HSE06's own states, at +1, 0 and −1, the metastable (+1/0) lies 0.01 eV below the conduction-band bottom.", "HSE06 often makes so wide a gap too narrow, by a few tenths of an eV or, in the widest, by over 2 eV, so levels may lie further from one edge or both than is given, and one just inside the true gap may be missed."], "on_the_method": {"known_error": "This sort of defect wasn't checked systematically, but donors' levels deeper than 0.1 eV were 0.3 eV from measured ones on average, and anion vacancies' 0.5 eV."}}, "run_times": {"this_property": ["Our DFT code, r²SCAN single point (8 atoms, 75 k-points): 4 s on 4 vCPUs (AMD EPYC).", "Our DFT code, HSE06 single point (8 atoms, 75 k-points): 25 s on 16 vCPUs (AMD EPYC).", "Our DFT code, r²SCAN single point with band energies (8 atoms, 5×5×5 k-mesh, bands at 4 k-points): 6 s on 4 vCPUs (AMD EPYC).", "Our DFT code, r²SCAN DFPT Γ-point phonons, permittivity and Born charges with their ground state (8 atoms, 75 k-points, further k-points of its own for the field's response): 23 s on 16 vCPUs (AMD EPYC).", "pydefect, finite-size charge corrections, 16 runs: 2 to 3 s each on 4 vCPUs, summing to 39 s.", "Its runs, timed or not, include those on the perfect crystal, and the semilocal search for the defect's structures."]}}